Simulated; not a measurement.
{"formula": "Rh2O3", "space_group": "R-3c", "property": "an insulator's quasiparticle gap, as photoemission measures it", "method": {"name": "G₀W₀, starting from the crystal as relaxed in r²SCAN", "program": "dft", "settings": {"start": "PBE"}, "as_run": ["G₀W₀ from PBE, by the DFT code, on the structure that r²SCAN relaxed in the DFT code, with the screening's full dependence on frequency and without spin–orbit coupling or phonons."], "by_quantity": ["band gap, least direct gap: G₀W₀ from PBE"], "in_general": "One step of many-body perturbation theory corrects a starting functional's band edges for screened exchange and correlation. Excitons, phonons and spin–orbit coupling, which usually lower absorption edges, are left out. Started from r²SCAN it averaged 0.1 eV above 24 simple solids' measured gaps, and started from HSE06 0.3, scattering by 0.2. From r²SCAN, shallow filled d levels left gaps too narrow, by 1.4 eV in CuCl and 0.5 in ZnO, probably partly because our basis is incomplete. The DFT code calculates the quasiparticle levels. Our own scripts extrapolate them in plane waves and k-points, interpolate the corrections onto the crystal's denser bands, and for heavy atoms may estimate spin–orbit coupling from its effect in r²SCAN.", "caveats": ["One step of GW depends on its start. From PBE it usually leaves gaps too narrow, most with shallow filled d levels, or where it more than doubles PBE's gap."]}, "notes": ["G₀W₀ from PBE, by the DFT code, on the structure that r²SCAN relaxed in the DFT code, with the screening's full dependence on frequency and without spin–orbit coupling or phonons."], "values": {"band_gap_by_G₀W₀_from_PBE_in_eV": 1.28, "least_direct_gap_by_G₀W₀_from_PBE_in_eV": 1.44, "excess_of_the_least_direct_gap_over_the_band_gap_by_G₀W₀_from_PBE_in_eV": 0.17}, "structure": {"cell": {"a": 5.139, "c": 13.878}, "sites": [["Rh", "12c", 0, 0, 0.151], ["O", "18e", 0.2998, 0, 0.25]], "relaxed_in": "r²SCAN", "starting_structure": "a calculated one from the Materials Project"}, "notes_on_the_results": {"notes": ["Band gap by G₀W₀: 1.28 eV, indirect, from Γ to the zone-boundary point k = (0, 0.5, 1). The least direct gap is 1.44 eV, at a point near k = (0, 0.27, 0.36). Here k is in the reciprocal axes of the conventional cell.", "In PBE, G₀W₀'s two edge states lie 0.61 eV apart. With bare exact exchange in place of PBE's exchange and correlation they would lie 10.0 eV apart, so screening takes back 8.7 eV. The quasiparticles' weights Z are 0.68 at the top and 0.70 at the bottom.", "Convergence: 128 k-points, with the screening and the empty bands cut off at 100 eV, give an unconverged 1.14 eV. Extrapolating the mesh, from 64 and 128 points, changes that by 0.00 eV. Extrapolating the basis, by runs with harder PAW files and cutoffs of up to 400 eV on a coarser mesh, and by a remainder that is fitted to higher cutoffs in small cells, changes it by +0.13 eV. The numerical error is about ±0.06 eV, mostly from the basis.", "Spin–orbit coupling changes r²SCAN's gap by under 0.02 eV."], "on_the_method": {"caveats": ["The numerical error is about ±0.06 eV, mostly from the basis."], "uncertainty_of_the_calculation": {"band gap": "0.06 eV"}}}, "run_times": {"this_calculation": ["G₀W₀@PBE quasiparticle energies with their ground state, 5 runs (10 atoms): from 7 s (4 k-points, 292 bands, 100 eV screening cutoff) to 7.9 min (4 k-points, 1,974 bands, 400 eV screening cutoff) on 4 vCPUs (AMD EPYC), summing to 12 min.", "G₀W₀@PBE quasiparticle energies with their ground state (10 atoms, 128 k-points, 292 bands, 100 eV screening cutoff): 5.6 min on 16 vCPUs (Intel Xeon).", "r²SCAN single point with band energies, 2 runs (10 atoms, 6×6×6 k-mesh): 5 s (bands at 21 k-points) and 5 s (bands at 1 k-point) on 4 vCPUs (AMD EPYC).", "r²SCAN+SOC single point with band energies (10 atoms, 162 k-points, with a search for the band edges over many further k-points): 7 s on 16 vCPUs (AMD EPYC).", "Together these used 2.4 vCPU-hours."]}}